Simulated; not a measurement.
{"material": "amorphous Ta₀.₉La₀.₁O₂.₄ on monolayer MoS₂", "family": "amorphous insulators on monolayer channels", "design": {"channel": "MoS2", "host": "Ta", "guest": "La", "share": 0.1, "nitrogen": 0}, "what": "one periodic stack of amorphous Ta₀.₉La₀.₁O₂.₄ and monolayer MoS₂, with two interfaces", "formula": "La3Mo12Ta27H8O76S24", "method": "A stack is periodic, with one perfect trigonal prismatic sheet of 12 formula units between the two faces of a film of the insulator. The film was melted and quenched alone by the learned potential PET-MAD, with every mass set to 25 u, and four hydrogens on each face, which extra anions balance (two H₂O in an oxide). Restraints kept it within 21 Å, the anions apart, and each hydrogen on an anion near its face. That potential, with D3's dispersion, laid the sheet on the film and set the stack's height. Then r²SCAN+rVV10 relaxed its atoms for up to about eight steps at Γ, and r²SCAN at one other k-point lined up the sheet and the film's middle by the potentials at their atoms. The insulator's edges are medians over 6 cells of the glass alone, which PET-MAD quenched and r²SCAN relaxed. They are from PBE0 with 1/ε∞ of exact exchange, in one snapshot of PET-MAD's zero-point and 300 K vibrations. The sheet is cut from the 2H crystal, as r²SCAN+rVV10 relaxes that. Its edges are the free sheet's in HSE06, each moved as spin–orbit coupling moves r²SCAN's. The code is our DFT code, but for the crystal, the spin–orbit shifts and the glass's ε∞, which are VASP's.", "check_against_measurements": {"summary": "This method failed its check, against 20 barriers for holes by photoemission on MoS₂ and WS₂ of one or more layers. A change of insulator was 1.31 eV off (root mean square), where 0.5 was allowed and predicting no change gives 1.28. The values were 1.0 eV off, and the worst, one each of TiO₂ and ZnO, 2.5 eV. Three changes of channel on silica were 0.95 eV off, against 0.57. Six conduction edges by internal photoemission were from 0.4 eV too low to 1.4 eV too high. These figures are from before hydrogen was tethered to the anions in the melt. The channel's gap, which the barrier for electrons subtracts, is unchecked, as are the density, the permittivity and the bonds.", "properties": {}}, "caveats": ["The barriers rest on the dipoles of the film's faces, which the potential and the assumed amount of hydrogen set, and the standard errors leave that out. The potential feels no long-range field, and nothing keeps a film unpolarised. So a stack's barriers are for the film's middle, between faces whose own can differ by 2 eV. An insulator that is grown on a sheet may meet it quite differently, and its screening of the sheet's gap isn't included.", "A stack has a gap if r²SCAN gives it over 0.3 eV at its one k-point. The others are averaged in, and the mean is unsound if they are the majority.", "By our own rule, a cell is partly crystallised if its cations' strongest Bragg peak is over half a perfect crystal's. Glassy ones have 0.15 to 0.4 of it, and some lie between.", "The hybrid's gaps of these glasses can miss those of real films by about 2 eV either way. Silica's is 9.9 eV against a measured 8.9 (Afanas'ev and Stesmans, 2000).", "The quick quench leaves defects in some films, such as molecules of water, or silicon with under four anions."], "this_stack": {"electron_barrier_ev": 1.173, "hole_barrier_ev": 2.31, "r2scan_gap_at_one_k_point_ev": 2.128}, "mean_of_all_stacks": {"electron_barrier_ev": 1.237, "hole_barrier_ev": 2.247, "percent_with_a_gap": 100.0}, "partly_crystallised": false, "strongest_bragg_peak_of_the_cations": 0.232, "closest_pair_across_without_hydrogen": {"atoms": "S–O", "angstrom": 2.93}, "hydrogens_on_no_anion": 0, "oxygens_with_two_or_more_hydrogens": 1, "quench_ps": 13.8, "structure_from_learned_potential": {"lattice_angstrom": [[11.0, 0.0, 0.0], [-5.5, 9.526, 0.0], [0.0, 0.0, 26.133]], "sites_fractional": [["Mo", 0.1902, 0.6847, 0.0604], ["S", 0.8581, 0.3534, 0.001], ["S", 0.857, 0.3505, 0.1201], ["Mo", 0.3567, 0.0188, 0.0603], ["S", 0.0227, 0.6843, 0.0015], ["S", 0.0252, 0.6861, 0.1204], ["Mo", 0.1901, 0.1855, 0.0612], ["S", 0.858, 0.8516, 0.0009], ["S", 0.8585, 0.8534, 0.1203], ["Mo", 0.3572, 0.518, 0.0608], ["S", 0.0255, 0.1861, 0.0009], ["S", 0.0234, 0.1855, 0.12], ["Mo", 0.524, 0.8513, 0.0596], ["S", 0.1907, 0.518, 0.0011], ["S", 0.19, 0.5184, 0.12], ["Mo", 0.524, 0.3521, 0.0613], ["S", 0.1901, 0.0203, 0.0014], ["S", 0.191, 0.0191, 0.1203], ["Mo", 0.6922, 0.6858, 0.061], ["S", 0.3563, 0.3509, 0.0019], ["S", 0.357, 0.3524, 0.1207], ["Mo", 0.8599, 0.0189, 0.0598], ["S", 0.525, 0.6838, 0.001], ["S", 0.5243, 0.6865, 0.12], ["Mo", 0.6912, 0.1864, 0.0597], ["S", 0.3566, 0.8518, 0.0007], ["S", 0.3575, 0.852, 0.1193], ["Mo", 0.8582, 0.5183, 0.0616], ["S", 0.5234, 0.1865, 0.0009], ["S", 0.5243, 0.1843, 0.1199], ["Mo", 0.0242, 0.8524, 0.0608], ["S", 0.6934, 0.5191, 0.0028], ["S", 0.6913, 0.5191, 0.1209], ["Mo", 0.0235, 0.3512, 0.0605], ["S", 0.6918, 0.0189, 0.0004], ["S", 0.6931, 0.0195, 0.1175], ["O", 0.7581, 0.4292, 0.5636], ["Ta", 0.1308, 0.141, 0.4682], ["Ta", 0.6651, 0.4637, 0.6156], ["Ta", 0.5623, 0.7283, 0.5508], ["O", 0.6139, 0.9365, 0.7936], ["Ta", 0.5585, 0.3318, 0.3106], ["O", 0.9804, 0.8763, 0.5933], ["O", 0.5944, 0.5681, 0.5908], ["O", 0.8013, 0.5746, 0.6628], ["Ta", 0.0352, 0.9561, 0.7383], ["O", 0.5122, 0.0789, 0.7448], ["O", 0.2458, 0.0889, 0.6135], ["O", 0.4576, 0.1621, 0.8298], ["Ta", 0.4498, 0.3354, 0.8539], ["O", 0.5559, 0.7967, 0.6173], ["O", 0.8158, 0.7113, 0.8909], ["O", 0.0376, 0.0689, 0.5351], ["O", 0.6651, 0.3773, 0.8435], ["O", 0.5151, 0.2976, 0.2412], ["Ta", 0.9357, 0.8438, 0.5211], ["Ta", 0.8888, 0.5779, 0.7287], ["O", 0.8602, 0.6907, 0.3115], ["La", 0.0906, 0.3467, 0.7062], ["O", 0.8885, 0.9597, 0.3581], ["O", 0.5574, 0.9435, 0.2209], ["O", 0.6974, 0.0404, 0.3297], ["O", 0.5218, 0.1376, 0.4418], ["Ta", 0.0597, 0.0745, 0.6107], ["O", 0.506, 0.7112, 0.3174], ["O", 0.7714, 0.2058, 0.8053], ["Ta", 0.4223, 0.0989, 0.6111], ["Ta", 0.8997, 0.8736, 0.3005], ["O", 0.9604, 0.6841, 0.5162], ["O", 0.3822, 0.6922, 0.7968], ["O", 0.9955, 0.4574, 0.2782], ["O", 0.8331, 0.9611, 0.8455], ["O", 0.5601, 0.8742, 0.5203], ["Ta", 0.8111, 0.7747, 0.8291], ["Ta", 0.2429, 0.0195, 0.8273], ["O", 0.8442, 0.9041, 0.7509], ["O", 0.2559, 0.5755, 0.6255], ["Ta", 0.6302, 0.2393, 0.7837], ["O", 0.2378, 0.9395, 0.3742], ["O", 0.1512, 0.8698, 0.8936], ["O", 0.7531, 0.8768, 0.2641], ["O", 0.8718, 0.3665, 0.4812], ["O", 0.2397, 0.0402, 0.4774], ["O", 0.2828, 0.7603, 0.7138], ["O", 0.0337, 0.9096, 0.8138], ["Ta", 0.2481, 0.9204, 0.302], ["O", 0.0924, 0.967, 0.2849], ["Ta", 0.5796, 0.8938, 0.2885], ["O", 0.6208, 0.672, 0.8074], ["O", 0.3389, 0.4372, 0.8484], ["O", 0.7432, 0.7677, 0.5219], ["O", 0.8517, 0.0273, 0.6162], ["O", 0.3829, 0.5735, 0.5407], ["O", 0.2938, 0.2365, 0.4186], ["O", 0.7363, 0.0476, 0.4411], ["O", 0.3127, 0.4733, 0.7309], ["Ta", 0.4355, 0.8711, 0.768], ["O", 0.1174, 0.7361, 0.2907], ["Ta", 0.1873, 0.4458, 0.5602], ["Ta", 0.6958, 0.0022, 0.6542], ["O", 0.7924, 0.1066, 0.7102], ["Ta", 0.4228, 0.5431, 0.7906], ["O", 0.485, 0.3968, 0.7856], ["Ta", 0.9474, 0.5014, 0.5299], ["O", 0.7235, 0.3894, 0.7382], ["O", 0.4648, 0.1359, 0.5461], ["O", 0.028, 0.1805, 0.4198], ["O", 0.3124, 0.8944, 0.8151], ["O", 0.7491, 0.4152, 0.3222], ["Ta", 0.3649, 0.7565, 0.6534], ["O", 0.0212, 0.5826, 0.3823], ["O", 0.0085, 0.5101, 0.7268], ["O", 0.2325, 0.0729, 0.76], ["O", 0.4097, 0.8921, 0.305], ["O", 0.0131, 0.1872, 0.7743], ["O", 0.3466, 0.8933, 0.6184], ["Ta", 0.3508, 0.0987, 0.4178], ["La", 0.6555, 0.1246, 0.5059], ["O", 0.5349, 0.866, 0.6991], ["O", 0.0008, 0.4204, 0.5839], ["La", 0.1, 0.4361, 0.4221], ["O", 0.9, 0.2891, 0.3735], ["Ta", 0.3923, 0.5409, 0.3525], ["O", 0.8554, 0.6379, 0.7919], ["O", 0.6186, 0.0951, 0.62], ["O", 0.0614, 0.087, 0.6844], ["O", 0.1698, 0.322, 0.5031], ["O", 0.365, 0.5669, 0.4179], ["O", 0.1381, 0.553, 0.5086], ["O", 0.4968, 0.4465, 0.3382], ["O", 0.0135, 0.7906, 0.7131], ["O", 0.2673, 0.1691, 0.8714], ["Ta", 0.8421, 0.1058, 0.3844], ["O", 0.3361, 0.0256, 0.2384], ["Ta", 0.823, 0.0609, 0.7884], ["O", 0.212, 0.4519, 0.3324], ["O", 0.4445, 0.1652, 0.3419], ["O", 0.1389, 0.2831, 0.6058], ["O", 0.5427, 0.455, 0.91], ["O", 0.5253, 0.2878, 0.6405], ["Ta", 0.9506, 0.5679, 0.32], ["O", 0.9841, 0.9362, 0.4573], ["H", 0.6205, 0.9613, 0.1922], ["H", 0.0711, 0.4394, 0.2872], ["H", 0.4041, 0.0033, 0.2241], ["H", 0.4387, 0.2002, 0.2325], ["H", 0.0501, 0.828, 0.8994], ["H", 0.6375, 0.5359, 0.9077], ["H", 0.7364, 0.4742, 0.8365], ["H", 0.1682, 0.7925, 0.8884]]}, "structure_after_r2scan": {"lattice_angstrom": [[11.0, 0.0, 0.0], [-5.5, 9.526, 0.0], [0.0, 0.0, 26.133]], "sites_fractional": [["Mo", 0.211, 0.6827, 0.0656], ["S", 0.8782, 0.3505, 0.0058], ["S", 0.8771, 0.3487, 0.1255], ["Mo", 0.3775, 0.0162, 0.0655], ["S", 0.0438, 0.6823, 0.006], ["S", 0.0451, 0.6832, 0.1257], ["Mo", 0.2106, 0.1829, 0.0664], ["S", 0.8782, 0.8496, 0.0059], ["S", 0.8786, 0.8501, 0.1256], ["Mo", 0.3778, 0.5162, 0.0659], ["S", 0.0454, 0.1834, 0.0059], ["S", 0.0438, 0.1828, 0.1258], ["Mo", 0.544, 0.8489, 0.0651], ["S", 0.2112, 0.5157, 0.006], ["S", 0.2107, 0.5162, 0.1255], ["Mo", 0.544, 0.3497, 0.0661], ["S", 0.2109, 0.0174, 0.0062], ["S", 0.2107, 0.0156, 0.1255], ["Mo", 0.7114, 0.6834, 0.066], ["S", 0.3761, 0.3482, 0.0069], ["S", 0.3776, 0.3499, 0.1261], ["Mo", 0.8792, 0.0165, 0.0654], ["S", 0.5445, 0.6819, 0.0057], ["S", 0.5445, 0.6837, 0.1256], ["Mo", 0.7111, 0.1837, 0.0651], ["S", 0.3771, 0.8494, 0.0055], ["S", 0.3774, 0.849, 0.125], ["Mo", 0.878, 0.5161, 0.0662], ["S", 0.5438, 0.1839, 0.0056], ["S", 0.5445, 0.1824, 0.1252], ["Mo", 0.0445, 0.8495, 0.0657], ["S", 0.7119, 0.5165, 0.0069], ["S", 0.7112, 0.5166, 0.126], ["Mo", 0.0441, 0.3493, 0.0658], ["S", 0.7117, 0.0163, 0.0055], ["S", 0.7125, 0.0167, 0.1236], ["O", 0.7613, 0.4413, 0.5653], ["Ta", 0.1298, 0.1423, 0.4647], ["Ta", 0.6602, 0.4686, 0.6162], ["Ta", 0.5575, 0.7249, 0.5491], ["O", 0.6076, 0.9379, 0.7893], ["Ta", 0.5428, 0.33, 0.3108], ["O", 0.9739, 0.877, 0.5918], ["O", 0.5877, 0.5709, 0.5906], ["O", 0.7923, 0.5816, 0.664], ["Ta", 0.0309, 0.9588, 0.7371], ["O", 0.5036, 0.0818, 0.7431], ["O", 0.2422, 0.0908, 0.613], ["O", 0.4499, 0.1631, 0.8298], ["Ta", 0.4434, 0.3383, 0.8543], ["O", 0.5524, 0.798, 0.615], ["O", 0.8107, 0.7155, 0.8892], ["O", 0.0462, 0.0705, 0.5334], ["O", 0.6572, 0.3794, 0.8431], ["O", 0.4975, 0.2954, 0.2421], ["Ta", 0.9347, 0.8487, 0.5189], ["Ta", 0.884, 0.5808, 0.728], ["O", 0.8526, 0.6936, 0.3055], ["La", 0.0857, 0.3497, 0.7032], ["O", 0.8871, 0.9546, 0.3564], ["O", 0.5697, 0.9842, 0.2259], ["O", 0.6723, 0.0061, 0.3424], ["O", 0.5056, 0.1002, 0.4416], ["Ta", 0.0563, 0.0753, 0.609], ["O", 0.4812, 0.6989, 0.3027], ["O", 0.7586, 0.2055, 0.8037], ["Ta", 0.42, 0.1045, 0.6098], ["Ta", 0.8948, 0.8773, 0.2961], ["O", 0.9603, 0.6899, 0.5125], ["O", 0.3775, 0.6936, 0.7939], ["O", 0.9736, 0.4496, 0.2725], ["O", 0.8246, 0.9639, 0.8428], ["O", 0.5511, 0.8692, 0.5188], ["Ta", 0.8071, 0.7789, 0.8276], ["Ta", 0.2366, 0.0204, 0.8275], ["O", 0.8406, 0.91, 0.7484], ["O", 0.2523, 0.5801, 0.6209], ["Ta", 0.6194, 0.2423, 0.7824], ["O", 0.2235, 0.932, 0.3708], ["O", 0.1427, 0.8704, 0.8933], ["O", 0.7477, 0.8892, 0.2631], ["O", 0.8592, 0.3701, 0.4791], ["O", 0.222, 0.0208, 0.4747], ["O", 0.2788, 0.7651, 0.7106], ["O", 0.0264, 0.9121, 0.8125], ["Ta", 0.2375, 0.9159, 0.2983], ["O", 0.0871, 0.9679, 0.2806], ["Ta", 0.572, 0.8947, 0.2884], ["O", 0.618, 0.6741, 0.8033], ["O", 0.3403, 0.4462, 0.8476], ["O", 0.7409, 0.77, 0.5207], ["O", 0.8497, 0.0307, 0.6141], ["O", 0.3788, 0.5694, 0.537], ["O", 0.301, 0.2314, 0.4216], ["O", 0.7653, 0.0555, 0.4514], ["O", 0.3098, 0.4758, 0.7284], ["Ta", 0.4276, 0.8724, 0.7655], ["O", 0.1087, 0.7318, 0.2858], ["Ta", 0.1811, 0.4459, 0.5565], ["Ta", 0.6916, 0.004, 0.6516], ["O", 0.7862, 0.1093, 0.7076], ["Ta", 0.4204, 0.5454, 0.7882], ["O", 0.477, 0.3941, 0.7846], ["Ta", 0.9418, 0.5051, 0.5271], ["O", 0.7188, 0.393, 0.7373], ["O", 0.4619, 0.1477, 0.5449], ["O", 0.0403, 0.1865, 0.4122], ["O", 0.3081, 0.8972, 0.8137], ["O", 0.7344, 0.4189, 0.3209], ["Ta", 0.3613, 0.7603, 0.6499], ["O", 0.0056, 0.575, 0.3765], ["O", 0.0042, 0.5135, 0.7234], ["O", 0.2267, 0.0754, 0.7603], ["O", 0.3989, 0.8903, 0.3035], ["O", 0.0049, 0.1943, 0.7719], ["O", 0.345, 0.898, 0.6149], ["Ta", 0.3418, 0.0809, 0.4172], ["La", 0.6496, 0.1196, 0.5074], ["O", 0.5297, 0.8699, 0.6961], ["O", 0.9959, 0.4196, 0.5802], ["La", 0.0876, 0.4337, 0.418], ["O", 0.8829, 0.2711, 0.3725], ["Ta", 0.3708, 0.5381, 0.3437], ["O", 0.8543, 0.6419, 0.7913], ["O", 0.6177, 0.0982, 0.6158], ["O", 0.0592, 0.0903, 0.6828], ["O", 0.1604, 0.3215, 0.4991], ["O", 0.3478, 0.5738, 0.4087], ["O", 0.1313, 0.5526, 0.5052], ["O", 0.4732, 0.4403, 0.337], ["O", 0.0105, 0.7947, 0.7116], ["O", 0.2611, 0.1719, 0.8707], ["Ta", 0.8389, 0.0941, 0.3879], ["O", 0.3333, 0.0269, 0.2366], ["Ta", 0.8153, 0.0646, 0.7859], ["O", 0.188, 0.4392, 0.3272], ["O", 0.4406, 0.1645, 0.3444], ["O", 0.1345, 0.2847, 0.6028], ["O", 0.537, 0.4524, 0.9117], ["O", 0.5237, 0.2899, 0.6406], ["Ta", 0.9359, 0.5654, 0.3145], ["O", 0.9722, 0.9435, 0.455], ["H", 0.6405, 0.009, 0.1993], ["H", 0.0458, 0.4282, 0.2835], ["H", 0.4098, 0.0125, 0.2253], ["H", 0.4249, 0.1951, 0.2332], ["H", 0.0414, 0.8268, 0.8993], ["H", 0.6338, 0.5298, 0.9119], ["H", 0.7302, 0.4762, 0.837], ["H", 0.1632, 0.7947, 0.8911]]}, "definitions": "The barrier for holes is the channel's valence edge less the insulator's, and that for electrons is the insulator's conduction edge less the channel's. By our own rule, the glass's valence edge passes over one filled level for every 20 anions, which in oxides usually puts it 0.2 to 0.7 eV under the highest, and with nitrogen can put it further. Its conduction edge passes over up to as many empty levels that are spread over fewer than ten atoms.", "run_times": ["r²SCAN and HSE06 on the channel in our DFT code, 2 runs (3 to 12 atoms): 8 to 30 s each on 16 vCPUs (AMD EPYC, Intel Xeon).", "melt, quench and vibrations of the glass with PET-MAD, 6 runs (102 atoms): 1,970 to 2,643 s each on 4 vCPUs (AMD EPYC).", "r²SCAN relaxation of the glass in our DFT code, 6 runs (102 atoms): 142 to 890 s each on 16 vCPUs (AMD EPYC, Intel Xeon).", "levels of the glass in our DFT code, once with HSE06 and twice with dielectric-dependent PBE0, 6 runs (102 atoms): 246 to 553 s each on 16 vCPUs (AMD EPYC).", "melt and quench of the film with PET-MAD, 16 runs (114 atoms): 677 to 2,527 s each on 4 vCPUs (AMD EPYC, Intel Xeon).", "relaxation of the sheet on the film with PET-MAD and D3, 16 runs (150 atoms): 354 to 750 s each on 4 vCPUs (AMD EPYC).", "r²SCAN+rVV10 relaxation of the stack in our DFT code, 16 runs (150 atoms): 63 to 152 s each on 16 vCPUs (AMD EPYC, Intel Xeon)."]}